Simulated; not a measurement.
{"formula": "SrAu2In", "space_group": "P6_3/mmc", "property": "optical response and colour of a metal", "method": {"name": "r²SCAN", "program": "dft", "known_error": "In our tests on 21 metals, its reflectance near 633 nm missed the measured one by 4 percentage points in the median, but by 19 to 28 in copper, TiN and AuAl₂, and in an earlier test by 38 in VN."}, "notes": ["The spectrum is that of independent particles, without local fields or spin–orbit coupling. The free electrons' damping isn't calculated, but taken as 0.1 eV. The transitions between bands are smeared by 0.1 eV, and their lifetimes, which would smooth peaks and dips, are left out.", "A reflectance is a flat surface's at normal incidence, and the colour is that of its mirror reflection in daylight. They and ε are means over polarisations. The film is free-standing and has that mean ε, and the sunlight is AM1.5G. The sphere is far smaller than the wavelength, and a value for a range is a mean over photon energy.", "r²SCAN puts the filled d bands of Au too high, so any transitions from them begin too low, in a true metal by some tenths of an eV.", "The lowest plasmon is taken as the first energy at which ε₁ rises through zero with an ε₂ under 2, or under 5 if that zero is sharp. The strongest peak of energy loss can lie far higher. Over 8 eV ε₁ often grazes zero, so the plasmon can be many eV wide, and another zero could have counted. Its energy hasn't been tested against measurement."], "values": {"unscreened_plasma_energy_of_free_electrons_eV": 5.85, "least_unscreened_plasma_energy_over_polarisations_eV": 3.99, "polarisation_of_plasmon_and_onset": "across c", "lowest_plasmon_eV": 8.9, "interband_onset_eV": null, "reflectance_percent": {"450 nm": 50, "550 nm": 58, "633 nm": 69, "650 nm": 70}, "permittivity_at_633_nm": {"ε1": -9.4, "ε2": 7.0}, "interband_ε2": {"0.5 eV": 59, "0.75 eV": 38, "1 eV": 21, "1.25 eV": 15, "1.5 eV": 11, "2 eV": 6.3, "3 eV": 6.9, "5 eV": 4.6}, "plasmonic_quality_−ε1/ε2_at_633_nm": 1.3, "colour_CIELAB": {"L*": 81, "a*": 7, "b*": 9, "C*": 11}, "sunlight_absorbed_by_an_opaque_piece_percent": 31, "daylight_through_a_10_nm_film_percent": 49, "width_of_hyperbolic_range_eV": 0.0, "absorption_of_a_small_sphere_in_water_um2_per_um3": {"400 to 700 nm": 31, "700 to 1350 nm": 4.7}, "mean_interband_ε2_from_800_to_2500_nm": 26}, "structure": {"cell": {"a": 4.772, "c": 10.056}, "sites": [["Sr", "2c", "1/3", "2/3", 0.25], ["Au", "4f", "1/3", "2/3", 0.5721], ["In", "2a", 0, 0, 0]], "relaxed_in": "r²SCAN", "starting_structure": "a calculated one from the Alexandria database"}, "ground_state": {"method": "r²SCAN", "program": "dft", "energy_above_hull_meV_per_atom": 57, "magnetic_order": "none"}, "notes_on_the_results": {"notes": ["The free electrons' plasma energy is 5.85 eV (6.6 across c and 4.0 along c). The plasmon is given for light polarised across c, where the crystal conducts best. With the transitions between bands, the lowest plasmon lies at 8.90 eV, where that polarisation's ε₁ rises through zero and ε₂, with the free electrons' part, is 1.5.", "Up to 8 eV, the mean ε₂ of the transitions between bands has local peaks of 7.2 at 2.6 eV and 5.7 at 4.5 eV. For light polarised across c, the ε₂ of the transitions between bands is already over 1 at 0.3 eV, the lowest energy that is looked at, so no onset is given. A clear window, in which it stays under 1 just above the plasmon, is looked for only where the plasmon lies under 5 eV.", "At 633 nm, by axis, ε is −13 + 6.3i across c and −2.4 + 8.4i along c. Depending on the polarisation, it reflects 80% across c and 47% along c, a contrast of 33 points.", "Between 0.5 and 5 eV, a small sphere of it in water absorbs with its most prominent peak at 3.49 eV, where its cross-section for each volume is 74 μm² per μm³ and ε is −2.3 + 4.5i for the polarisation that absorbs most. The sphere's plasmon needs ε₁ near −3.5 and a small ε₂.", "From 5.23 eV to 8 eV, the highest that is looked at, ε₁ is negative for one polarisation and positive for another, and that is the widest of several such stretches. But to count as hyperbolic it has to be larger in size than ε₂ in both, and no such range is 0.05 eV wide. Within that stretch it comes nearest at 6.36 eV, where ε is −1.3 + 3.1i across c and 1.1 + 3.4i along c."]}, "run_times": {"this_property": ["r²SCAN single point with independent-particle optics (8 atoms, 405 k-points, 129 bands, k·p interpolation between the k-points): 82 s on 4 vCPUs (AMD EPYC)."]}}